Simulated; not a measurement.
{"formula": "Al3O3(PO4)", "space_group": "R3m", "property": "Seebeck coefficient against doping and temperature", "of": {"carriers": "electrons"}, "method": {"name": "Boltzmann equation at a constant relaxation time, on HSE06's bands with spin–orbit coupling, as our own script fitted them to its levels and r²SCAN's", "program": "The DFT code and BoltzTraP2 26.3.1", "known_error": "In our only tests with gaps over 1 eV in r²SCAN, on three oxides and TiCoSb, whose gaps reach 2.2 eV, it fell short of all 14 measured coefficients, typically by a third."}, "notes": ["BoltzTraP2 interpolated the bands from 155 k-points that symmetry leaves distinct, and misses further points near the edges by about 2 meV.", "Each mass is that of one parabolic band with as many electrons and the same conductivity or Seebeck coefficient.", "The values without an axis are for grains of all orientations side by side.", "While one sign of carrier conducts, the coefficient depends on how the relaxation time changes with energy, and not on its length. The second set of values has scattering in proportion to the density of states, which in doped crystals missed measurements by more, nearly always falling short, and sometimes had the wrong sign.", "The highest power factor is sought among the dopings of 10¹⁷ to 10²¹ per cm³ that give the coefficient the carriers' own sign, and leave the Fermi level within 0.5 eV of the gap.", "Doping only moves the Fermi level in the static crystal's bands, which is crude at 10²¹ per cm³. Phonon drag and polarons are left out, and whether the crystal can be so doped or so heated isn't calculated.", "The remaining notes are on the crystal's structure and ground state.", "The gap in r²SCAN is typically 20 to 30% too narrow, by our tests."], "caution": "Some of these results are doubtful; see the notes after them.", "values": {"net_doping_per_cm3": [1e+18, 1e+19, 1e+20, 1e+21], "seebeck_coefficient_microvolt_per_K": {"300 K": [-385, -196, -60, null], "600 K": [-475, -280, -111, null], "900 K": [-528, -332, -151, null]}, "seebeck_coefficient_with_scattering_by_density_of_states_microvolt_per_K": {"300 K": [-337, -155, -38, null], "600 K": [-427, -235, -77, null], "900 K": [-480, -284, -111, null]}, "seebeck_coefficient_by_axis_microvolt_per_K": {"a": {"300 K": [-385, -196, -60, null], "600 K": [-475, -280, -111, null], "900 K": [-528, -332, -151, null]}, "c": {"300 K": [-385, -196, -60, null], "600 K": [-475, -280, -111, null], "900 K": [-528, -332, -151, null]}}, "conductivity_over_relaxation_time_1e18_per_ohm_m_s": {"300 K": [0.064, 0.64, 6.2, null], "600 K": [0.063, 0.63, 6.1, null], "900 K": [0.062, 0.62, 6.0, null]}, "conductivity_over_relaxation_time_by_axis_1e18_per_ohm_m_s": {"a": {"300 K": [0.064, 0.64, 6.2, null], "600 K": [0.063, 0.63, 6.1, null], "900 K": [0.062, 0.62, 6.0, null]}, "c": {"300 K": [0.065, 0.64, 6.2, null], "600 K": [0.063, 0.63, 6.1, null], "900 K": [0.062, 0.62, 6.0, null]}}, "fermi_level_above_the_conduction_band_bottom_eV": {"300 K": [-0.05, 0.02, 0.17, null], "600 K": [-0.15, -0.03, 0.16, null], "900 K": [-0.28, -0.1, 0.14, null]}, "conductivity_mass_in_electron_masses": {"300 K": [0.44, 0.44, 0.46, null], "600 K": [0.45, 0.45, 0.46, null], "900 K": [0.46, 0.46, 0.47, null]}, "seebeck_mass_in_electron_masses": {"300 K": [0.43, 0.43, 0.44, null], "600 K": [0.43, 0.43, 0.44, null], "900 K": [0.44, 0.44, 0.44, null]}, "highest_power_factor_over_relaxation_time_1e10_W_per_m_K2_s": {"300 K": 2.7, "600 K": 7.6, "900 K": 14}, "doping_at_that_power_factor_per_cm3": {"300 K": 3e+19, "600 K": 7e+19, "900 K": 1e+20}, "seebeck_coefficient_at_that_power_factor_microvolt_per_K": {"300 K": -131, "600 K": -132, "900 K": -133}, "gap_of_these_bands_eV": 7.41}, "structure": {"cell": {"a": 7.701, "c": 6.509}, "sites": [["Al", "9b", 0.1272, 0.8728, 0], ["P", "3a", 0, 0, 0.5832], ["O", "3a", 0, 0, 0.8266], ["O", "9b", 0.2063, 0.7937, 0.7723], ["O", "9b", 0.2245, 0.7755, 0.188]], "relaxed_in": "r²SCAN", "starting_structure": "a calculated one, made by putting other elements into a structure from the Materials Project or the Crystallography Open Database and relaxing it with the learned potential PET-OMat"}, "ground_state": {"method": "r²SCAN", "program": "dft", "energy_above_hull_meV_per_atom": 18, "magnetic_order": "none"}, "notes_on_the_results": {"notes": ["The bands are r²SCAN's, corrected by a fit to HSE06's own levels at 60 k-points. Near the edges the fit misses a point that is left out of it by about 2 meV, on average.", "The bands have a gap of 7.41 eV, against a gap of 6.28 eV in r²SCAN with spin–orbit coupling.", "Within 0.3 eV of their bottom, the conduction bands have minima at Γ (one valley).", "A null Seebeck coefficient at one doping is where the Fermi level would lie over 0.5 eV beyond the gap, which wasn't calculated."]}, "run_times": {"this_property": ["r²SCAN+SOC single point with band energies, 3 runs (11 atoms, 100 k-points): from 7 s (bands at 22 k-points) to 16 s (bands at 121 k-points) on 16 vCPUs, summing to 37 s.", "r²SCAN+SOC single point with band energies (11 atoms, 100 k-points, bands at 12 k-points): 14 s on 4 vCPUs (AMD EPYC).", "Gaussian-process model of a hybrid's correction to the bands, 3 runs: 2 s each on 4 vCPUs (Intel Xeon), summing to 6 s.", "HSE06+SOC single point with band energies, 2 runs (11 atoms, 54 k-points, light settings): 60 s (bands at 20 k-points) and 94 s (bands at 28 k-points) on 16 vCPUs (AMD EPYC).", "BoltzTraP2, band interpolation and Boltzmann transport (11 atoms, 14 bands, 155 irreducible k-points): 8 s on 4 vCPUs (Intel Xeon).", "BoltzTraP2, band interpolation and search for valleys (11 atoms, 14 bands, 155 irreducible k-points): 4 s on 4 vCPUs (AMD EPYC).", "Together these used 53 vCPU-minutes."]}}